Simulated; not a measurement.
{"formula": "Mg2ZnO3", "space_group": "Cmc2_1", "property": "point defect", "of": {"defect": "Al on Mg's site"}, "method": {"name": "DD-RSH-CAM supercell at one k-point, with the atoms held where r²SCAN left them after a search in PBEsol, and corrected for its size", "program": "VASP 6.6.1, with our DFT code for the band gap and the permittivities, and pydefect 0.10.1 for the correction", "known_error": "Seventeen donors' levels were 0.19 eV from measured ones on average, but the six deeper than 0.1 eV were 0.4 off and the worst 1.7."}, "notes": ["Charges from +1 to −1 were calculated, in a supercell of 72 atoms whose images lie 9.8 Å apart. There, at one mean-value k-point, away from Γ, VASP relaxed ten defect structures with PBEsol, and then, with r²SCAN, the best at each charge that the defect held. A relaxation stops, often at its first step in the second functional, once it is predicted to gain under 4 meV more in the first or 8 meV in the second, and that gain is counted. One that runs out of steps may have up to 50 meV left. The size correction (after Kumagai and Oba) uses a static permittivity of 6.1 to 7.3 by axis.", "Only the nearest neighbours are listed, so longer bonds may be left out.", "The remaining notes are on the crystal's structure and ground state.", "The gap in r²SCAN is typically 20 to 30% too narrow, by our tests."], "caution": "Some of these results are doubtful; see the notes after them.", "values": {"host_band_gap_eV": 6.29, "stable_charges": [1, 0], "transition_levels": [{"charges": "+1/0", "above_valence_band_eV": 6.18, "below_conduction_band_eV": 0.11, "kind": "shallow donor"}]}, "structure": {"cell": {"a": 9.781, "b": 5.645, "c": 5.131}, "sites": [["Mg", "8b", 0.1663, 0.168, 0], ["Zn", "4a", 0, 0.3324, 0.4979], ["O", "4a", 0, 0.3329, 0.8865], ["O", "8b", 0.1677, 0.1648, 0.3856]], "relaxed_in": "r²SCAN", "starting_structure": "a calculated one from the Alexandria database"}, "ground_state": {"method": "r²SCAN", "program": "our DFT code", "energy_above_hull_meV_per_atom": 72, "magnetic_order": "none"}, "notes_on_the_results": {"notes": ["VASP then ran DD-RSH-CAM on two of the defect's structures and on the perfect cell, with the atoms held. Those are the states that were stable in r²SCAN or might become so, and the hybrid hasn't tested any other charge. The valence-band top is the perfect cell's highest level, moved by r²SCAN's step from its k-point to the true top, and the gap of 6.3 eV is DD-RSH-CAM's by our DFT code. DD-RSH-CAM's share of exact exchange falls from 100% at short range to 32% at long range, which is the inverse of the crystal's electronic permittivity, and is half way between at 0.3 Å.", "As the Fermi level rises through the gap, the defect's charge goes from +1 to 0. (+1/0) is shallow: no deeper state of its electron was found, and a hydrogen-like model with a calculated band mass of 0.34 free-electron masses binds it by roughly 0.11 eV. No negative state was found to be stable in the gap.", "Counting from the valence-band top, the study from r²SCAN's energies, in HSE06's gap of 4.3 eV, has (+1/0) shallow, about 0.11 eV from the conduction-band bottom by a hydrogen-like model.", "At a charge of +1, it has 4 O at 1.80 Å, where Mg had 4 O at 1.97 Å.", "In DD-RSH-CAM some of the charge is in a band at a charge of 0, so that state is left out.", "At a charge of −1 the extra electrons spread widely from each of the search's usual starting structures that settled in PBEsol, whose conduction band lies too low. So four distorted starting structures were relaxed again at a k-point where that band lies 0.94 eV higher. None gave a settled structure with those electrons localised in the gap. A DX centre isn't ruled out.", "These further numbers aren't settled. A state at a charge of 0 isn't counted, since some of the charge is in a band. If it is counted, then by DD-RSH-CAM's own states, at +1 and 0, (+1/0) lies 0.26 eV below the conduction-band bottom. The energy of so spread an electron depends on the cell. At its one k-point, the perfect crystal's lowest empty level lies 0.74 eV above the conduction-band bottom, and the electron gains up to 0.59 eV by exchange with itself.", "A shallow level's depth isn't the hybrid's own, since the model takes its mass and permittivity from the study in r²SCAN. In our tests on nine oxides of Zn, Cd or main-group metals, DD-RSH-CAM's gap was always wider than the measured one, by 0.7 eV on average. So this gap may be too wide, and levels may lie nearer one edge or both than is given.", "The remaining notes are on the crystal's structure and ground state.", "Another structure of this formula, one from the Materials Project in space group P-3m1, lies 38 meV per atom below the crystal."]}, "run_times": {"this_property": ["Our DFT code, r²SCAN DFPT permittivity and Born charges with their ground state (12 atoms, 72 k-points, further k-points of its own for the field's response): 10 s on 16 vCPUs (AMD EPYC).", "Our DFT code, RPA@r²SCAN dielectric matrix at one q-point with its ground state (12 atoms, 4 k-points, 1,272 empty bands, 150 eV screening cutoff): 18 s on 16 vCPUs (AMD EPYC).", "Our DFT code, DD-RSH-CAM single point (12 atoms, 36 k-points): 23 s on 16 vCPUs (AMD EPYC).", "Our DFT code, r²SCAN single point (12 atoms, 72 k-points): 8 s on 4 vCPUs (AMD EPYC).", "Our DFT code, HSE06 single point (12 atoms, 36 k-points): 18 s on 16 vCPUs (AMD EPYC).", "Our DFT code, r²SCAN single point with band energies (12 atoms, 150 k-points, bands at 4 k-points): 12 s on 4 vCPUs (AMD EPYC).", "Our DFT code, r²SCAN DFPT Γ-point phonons, permittivity and Born charges with their ground state (12 atoms, 72 k-points, further k-points of its own for the field's response): 24 s on 16 vCPUs (AMD EPYC).", "pydefect, finite-size charge corrections, 10 runs: 2 s each on 4 vCPUs (AMD EPYC), summing to 20 s.", "Its runs, timed or not, include those on the perfect crystal, and the semilocal search for the defect's structures."]}}